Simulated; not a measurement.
{"formula": "C6H11Cl2N3O10", "space_group": "P-1", "property": "refractive index and optical absorption", "method": {"name": "r²SCAN+rVV10 by independent particles, moved to HSE06's gap, without excitons, local fields, phonons or spin–orbit coupling", "program": "dft", "known_error": "In our tests on three crystals of molecules or rare-gas atoms the refractive index was 6 to 9% too high, partly because their relaxed cells are denser than the measured ones."}, "notes": ["Local fields, which are strong in a molecule or a molecular ion, would lower the index most along its bonds, and can halve the birefringence, though they hardly changed a carbonate's.", "The onsets rest on HSE06's gap, which is too narrow in such crystals, and leave out excitons, which lower a real edge and so take back much of that error, or reverse it. In our two tests, that gap lay 0.3 and 0.4 eV above the measured edge of absorption.", "Coordinates of k are in the reciprocal axes of the conventional cell.", "The remaining notes are on the crystal's structure and ground state.", "In a crystal of molecules, the gap in r²SCAN+rVV10 was typically 35 to 45% narrower than by G₀W₀ in our tests."], "values": {"refractive_index_at_long_wavelengths": 1.65, "electronic_permittivity": 2.73, "refractive_index_at_589_nm": 1.68, "refractive_index_at_589_nm_by_polarisation": {"at 35° from b": 1.53, "at 40° from a": 1.74, "at 23° from c": 1.75}, "birefringence_at_long_wavelengths": 0.195, "birefringence_at_589_nm": 0.216, "abbe_number": 37, "onset_of_direct_absorption_at_1_per_μm_eV": 4.75, "onset_above_band_gap_eV": 0.05, "onset_of_direct_absorption_at_10_per_μm_eV": 4.88, "direct_absorption_at_589_nm_per_μm": 0, "efficiency_of_an_ideal_solar_cell_0.5_μm_thick_by_direct_absorption_percent": 0.0}, "structure": {"cell": {"a": 7.251, "b": 8.244, "c": 10.907, "alpha": 81.34, "beta": 89.41, "gamma": 74.74}, "sites": [["C", "2i", 0.0458, 0.2158, 0.4859], ["C", "2i", 0.0911, 0.6761, 0.4533], ["C", "2i", 0.1297, 0.2983, 0.7105], ["C", "2i", 0.142, 0.3603, 0.8314], ["C", "2i", 0.2264, 0.1466, 0.5411], ["C", "2i", 0.27, 0.1886, 0.6545], ["H", "2i", 0.0096, 0.1871, 0.3972], ["H", "2i", 0.1494, 0.5661, 0.2959], ["H", "2i", 0.2372, 0.62, 0.487], ["H", "2i", 0.2078, 0.7618, 0.0164], ["H", "2i", 0.2173, 0.7281, 0.88], ["H", "2i", 0.2366, 0.3056, 0.0783], ["H", "2i", 0.2836, 0.4839, -0.0017], ["H", "2i", 0.3338, 0.0606, 0.495], ["H", "2i", 0.4121, 0.1366, 0.696], ["H", "2i", 0.4153, 0.1914, 0.8822], ["H", "2i", 0.4654, 0.3096, 0.0409], ["O", "2i", 0.0085, 0.468, 0.8641], ["O", "2i", 0.0847, 0.8905, 0.1284], ["O", "2i", 0.0891, 0.1661, 0.1628], ["O", "2i", 0.252, 0.9244, 0.3042], ["O", "2i", 0.2859, 0.6934, 0.9596], ["O", "2i", 0.2847, 0.6436, 0.7086], ["O", "2i", 0.3696, 0.9799, 0.1024], ["O", "2i", 0.3952, 0.4988, 0.2268], ["O", "2i", 0.4667, 0.3637, 0.4348], ["O", "2i", 0.5094, 0.802, 0.7273], ["N", "2i", 0.0449, 0.6384, 0.345], ["N", "2i", 0.3055, 0.2914, 0.8988], ["N", "2i", 0.3218, 0.3501, 0.0121], ["Cl", "2i", 0.1989, 0.9895, 0.1759], ["Cl", "2i", 0.4828, 0.6471, 0.6926]], "relaxed_in": "r²SCAN+rVV10", "starting_structure": "a measured one from the Crystallography Open Database"}, "ground_state": {"method": "r²SCAN+rVV10", "program": "dft", "energy_above_hull_meV_per_atom": 677, "magnetic_order": "none"}, "notes_on_the_results": {"notes": ["Every transition is moved up by 1.22 eV, which makes the least direct gap 4.75 eV, as in HSE06. The band gap in HSE06 is 4.70 eV, and without phonons nothing is absorbed between the two.", "The transition across r²SCAN+rVV10's least direct gap, at the zone-boundary point k = (0, 0, 0.5), is forbidden or nearly so: its Kane energy 2|p|²/m is under 0.01 eV. The first transition at that point whose mean Kane energy is 1 eV or more lies 0.99 eV higher.", "The polarisations' onsets lie close together: their spread, from where one reaches 1 per μm to where all do, is 0.07 eV.", "Up to 12 eV, the mean ε₂, smoothed by 0.1 eV, has 6 peaks, of which the lowest in energy and the most prominent are 1.1 at 5.0 eV, 2.7 at 5.8 eV, 1.2 at 7.2 eV and 3.1 at 10.1 eV."]}, "run_times": {"this_property": ["HSE06 single point with band energies (64 atoms, 8 k-points, bands at 5 k-points): 54 s on 16 vCPUs (Intel Xeon).", "r²SCAN+rVV10 single point with independent-particle optics (64 atoms, 32 k-points, 16-point k-mesh for the optics, 276 bands, k·p interpolation between the k-points): 61 s on 16 vCPUs (Intel Xeon).", "r²SCAN+rVV10 single point with independent-particle optics (64 atoms, 32 k-points, 1 k-point for the optics, 96 empty bands): 73 s on 16 vCPUs (Intel Xeon).", "Together these used 50 vCPU-minutes."]}}